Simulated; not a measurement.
{"formula": "C16H13NO2", "space_group": "P-1", "property": "electric field gradients and quadrupole couplings", "method": {"name": "r²SCAN+rVV10", "program": "dft", "known_error": "In our tests on 74 crystals, 83 quadrupole couplings of various elements lay typically 10% from the measured ones, and within 25% four times in five, though small ones can be far off."}, "notes": ["The gradients are for atoms at rest. Vzz is the tensor's principal value of largest size. A coupling is the size of eQVzz/h, for the isotope's tabulated quadrupole moment Q (Stone, IAEA, INDC(NDS)-0833, 2021). A site's number counts its element's sites in the structure's order.", "Our tests had no ²H, and no ¹⁴N in a molecule. Where water or a CH₃, NH₃ or NH₄ group turns, a measured coupling is an average, and can be far smaller.", "The remaining notes are on the crystal's structure and ground state.", "In a crystal of molecules, the gap in r²SCAN+rVV10 was typically 35 to 45% narrower than by G₀W₀ in our tests."], "caution": "Some of these results are doubtful; see the notes after them.", "values": {"sites": {"C1": {"Vzz_1e21_V_per_m2": 2.76, "asymmetry": 0.32}, "C2": {"Vzz_1e21_V_per_m2": 2.71, "asymmetry": 0.18}, "C3": {"Vzz_1e21_V_per_m2": 3.33, "asymmetry": 0.56}, "C4": {"Vzz_1e21_V_per_m2": 2.28, "asymmetry": 0.56}, "C5": {"Vzz_1e21_V_per_m2": -2.7, "asymmetry": 0.77}, "C6": {"Vzz_1e21_V_per_m2": 1.99, "asymmetry": 0.73}, "C7": {"Vzz_1e21_V_per_m2": -0.7, "asymmetry": 0.65}, "C8": {"Vzz_1e21_V_per_m2": 2.93, "asymmetry": 0.32}, "C9": {"Vzz_1e21_V_per_m2": 3.18, "asymmetry": 0.08}, "C10": {"Vzz_1e21_V_per_m2": 3.22, "asymmetry": 0.08}, "C11": {"Vzz_1e21_V_per_m2": 2.63, "asymmetry": 0.6}, "C12": {"Vzz_1e21_V_per_m2": 2.82, "asymmetry": 0.19}, "C13": {"Vzz_1e21_V_per_m2": 2.83, "asymmetry": 0.15}, "C14": {"Vzz_1e21_V_per_m2": 3.1, "asymmetry": 0.02}, "C15": {"Vzz_1e21_V_per_m2": 3.05, "asymmetry": 0.12}, "C16": {"Vzz_1e21_V_per_m2": 3.18, "asymmetry": 0.1}, "H1": {"Vzz_1e21_V_per_m2": 2.84, "asymmetry": 0.07, "isotope": "2H", "quadrupole_coupling_size_MHz": 0.196, "highest_NQR_line_MHz": 0.151}, "H2": {"Vzz_1e21_V_per_m2": 2.85, "asymmetry": 0.03, "isotope": "2H", "quadrupole_coupling_size_MHz": 0.197, "highest_NQR_line_MHz": 0.15}, "H3": {"Vzz_1e21_V_per_m2": 2.66, "asymmetry": 0.06, "isotope": "2H", "quadrupole_coupling_size_MHz": 0.184, "highest_NQR_line_MHz": 0.14}, "H4": {"Vzz_1e21_V_per_m2": 2.89, "asymmetry": 0.06, "isotope": "2H", "quadrupole_coupling_size_MHz": 0.2, "highest_NQR_line_MHz": 0.153}, "H5": {"Vzz_1e21_V_per_m2": 3.2, "asymmetry": 0.18, "isotope": "2H", "quadrupole_coupling_size_MHz": 0.221, "highest_NQR_line_MHz": 0.176}, "H6": {"Vzz_1e21_V_per_m2": 2.66, "asymmetry": 0.02, "isotope": "2H", "quadrupole_coupling_size_MHz": 0.184, "highest_NQR_line_MHz": 0.139}, "H7": {"Vzz_1e21_V_per_m2": 2.73, "asymmetry": 0.03, "isotope": "2H", "quadrupole_coupling_size_MHz": 0.189, "highest_NQR_line_MHz": 0.143}, "H8": {"Vzz_1e21_V_per_m2": 2.73, "asymmetry": 0.05, "isotope": "2H", "quadrupole_coupling_size_MHz": 0.188, "highest_NQR_line_MHz": 0.144}, "H9": {"Vzz_1e21_V_per_m2": 2.9, "asymmetry": 0.05, "isotope": "2H", "quadrupole_coupling_size_MHz": 0.201, "highest_NQR_line_MHz": 0.153}, "H10": {"Vzz_1e21_V_per_m2": 2.89, "asymmetry": 0.05, "isotope": "2H", "quadrupole_coupling_size_MHz": 0.2, "highest_NQR_line_MHz": 0.152}, "H11": {"Vzz_1e21_V_per_m2": 2.92, "asymmetry": 0.07, "isotope": "2H", "quadrupole_coupling_size_MHz": 0.202, "highest_NQR_line_MHz": 0.155}, "H12": {"Vzz_1e21_V_per_m2": 2.89, "asymmetry": 0.06, "isotope": "2H", "quadrupole_coupling_size_MHz": 0.2, "highest_NQR_line_MHz": 0.153}, "H13": {"Vzz_1e21_V_per_m2": 2.86, "asymmetry": 0.05, "isotope": "2H", "quadrupole_coupling_size_MHz": 0.198, "highest_NQR_line_MHz": 0.151}, "O1": {"Vzz_1e21_V_per_m2": -13.4, "asymmetry": 0.49, "isotope": "17O", "quadrupole_coupling_size_MHz": 8.29, "highest_NQR_line_MHz": 2.39}, "O2": {"Vzz_1e21_V_per_m2": 16.3, "asymmetry": 0.94, "isotope": "17O", "quadrupole_coupling_size_MHz": 10.1, "highest_NQR_line_MHz": 2.69}, "N": {"Vzz_1e21_V_per_m2": -7.9, "asymmetry": 0.07, "Vzz_axis": "at 85° to its shortest bond (to C)", "isotope": "14N", "quadrupole_coupling_size_MHz": 3.91, "highest_NQR_line_MHz": 3.0}}}, "structure": {"cell": {"a": 7.781, "b": 7.749, "c": 10.257, "alpha": 74.54, "beta": 88.53, "gamma": 77.63}, "sites": [["C", "2i", 0.0127, 0.2194, 0.3872], ["C", "2i", 0.0336, 0.2771, 0.5025], ["C", "2i", 0.0442, 0.0744, 0.8461], ["C", "2i", 0.1363, 0.8149, 0.1634], ["C", "2i", 0.1497, 0.1089, 0.1877], ["C", "2i", 0.1636, 0.1617, 0.3188], ["C", "2i", 0.17, 0.7774, 0.6604], ["C", "2i", 0.1756, 0.7698, 0.8103], ["C", "2i", 0.1986, 0.2807, 0.5486], ["C", "2i", 0.1935, 0.6393, 0.1488], ["C", "2i", 0.2525, 0.9203, 0.183], ["C", "2i", 0.3291, 0.1646, 0.3662], ["C", "2i", 0.3475, 0.2238, 0.4802], ["C", "2i", 0.3743, 0.5711, 0.1507], ["C", "2i", 0.4322, 0.8542, 0.1825], ["C", "2i", 0.4913, 0.6781, 0.1662], ["H", "2i", 0.0826, 0.6766, 0.4449], ["H", "2i", 0.1017, 0.5588, 0.1331], ["H", "2i", 0.16, 0.6361, 0.8734], ["H", "2i", 0.2107, 0.3268, 0.6381], ["H", "2i", 0.1973, 0.2112, -0.0007], ["H", "2i", 0.2119, 0.9012, 0.6019], ["H", "2i", 0.263, 0.6601, 0.6408], ["H", "2i", 0.2974, 0.7969, 0.8425], ["H", "2i", 0.3682, 0.3741, 0.8365], ["H", "2i", 0.4224, 0.4355, 0.1368], ["H", "2i", 0.4449, 0.1218, 0.3121], ["H", "2i", 0.477, 0.2256, 0.5157], ["H", "2i", 0.4726, 0.0653, 0.8103], ["O", "2i", 0.1833, 0.1187, 0.8646], ["O", "2i", 0.1963, 0.2497, 0.0835], ["N", "2i", 0.0313, 0.908, 0.8339]], "relaxed_in": "r²SCAN+rVV10", "starting_structure": "a measured one from the Crystallography Open Database"}, "ground_state": {"method": "r²SCAN+rVV10", "program": "dft", "energy_above_hull_meV_per_atom": 169, "magnetic_order": "none"}, "notes_on_the_results": {"notes": ["By Löwdin's projections, N's p orbital along the axis of Vzz holds 1.57 electrons, and the two across it 1.18 each on average. These counts move charge from anions to cations, so they compare only between sites with like neighbours, and to about 0.03 electron. In our tests such counts followed large changes of a gradient, but not always those of about 10%.", "Where the asymmetry is near 1, Vzz's sign and axis say little.", "The remaining notes are on the crystal's structure and ground state.", "Its volume ends 7% smaller than in the measured structure from which it began. The calculation leaves out thermal and zero-point expansion."]}, "run_times": {"this_property": ["r²SCAN+rVV10 single point with electric field gradients (64 atoms, 75 k-points): 20 s on 16 vCPUs (AMD EPYC).", "r²SCAN+rVV10 single point (64 atoms, 75 k-points): 78 s on 16 vCPUs (Intel Xeon).", "Together these used 26 vCPU-minutes."]}}